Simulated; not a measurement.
{"formula": "Bi2ZnO5", "space_group": "Pbca", "property": "spin–orbit splittings at the band edges", "method": {"name": "r²SCAN with spin–orbit coupling", "program": "dft", "known_error": "In our tests on 11 semiconductors with no atom heavier than tellurium, r²SCAN's split-off energies were typically 5% under the measured ones (in Carrier and Wei, arXiv:cond-mat/0403409), while its gaps are usually too narrow, and its spin splittings have had only one test against measurement (Sakano et al., arXiv:1205.3005)."}, "notes": ["The bands, and so the gap, were made self-consistent with spin–orbit coupling, with no atom moved.", "The crystal has an inversion, which with time reversal keeps every level twofold, so no band's spins are split.", "The remaining notes are on the crystal's structure and ground state.", "The gap of an oxide of Zn, Cd, In or tetravalent Sn in r²SCAN is often half the real one."], "caution": "The crystal's structure or ground state is in some doubt; see the notes after the results.", "values": {"r²SCAN_gap_without_the_coupling_eV": 0.74, "r²SCAN_gap_with_the_coupling_eV": 0.74, "valence_top_at": "Γ", "conduction_bottom_at": "Γ", "valence_spin_splitting_meV": 0, "valence_spin_splitting_coefficient_α_eV_Å": 0, "conduction_spin_splitting_meV": 0, "conduction_spin_splitting_coefficient_α_eV_Å": 0}, "structure": {"cell": {"a": 5.524, "b": 16.031, "c": 10.073}, "sites": [["Bi", "8c", 0.1117, 0.0631, 0.1172], ["Bi", "8c", 0.1135, 0.2503, 0.8639], ["Zn", "8c", 0.0532, 0.1007, 0.6411], ["O", "8c", 0.0267, 0.6767, 0.3091], ["O", "8c", 0.0901, 0.5098, 0.2249], ["O", "8c", 0.1772, 0.6366, 0.9938], ["O", "8c", 0.186, 0.6733, 0.7251], ["O", "8c", 0.184, 0.5524, 0.5163]], "relaxed_in": "r²SCAN", "starting_structure": "a calculated one from the Alexandria database"}, "ground_state": {"method": "r²SCAN", "program": "dft", "energy_above_hull_meV_per_atom": 33, "magnetic_order": "none"}, "notes_on_the_results": {"notes": ["Without the coupling, neither edge is a threefold level that lies clear of the other bands, so no split-off energy is given.", "The remaining notes are on the crystal's structure and ground state.", "The ground state's band edges weren't searched for again with spin–orbit coupling, so its gap with that may be too wide."]}, "run_times": {"this_property": ["r²SCAN+SOC single point with band energies (64 atoms, 24 k-points, with a search for the band edges over many further k-points): 92 s on 16 vCPUs (AMD EPYC)."]}}